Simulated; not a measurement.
{"series": "Core levels of the products of the adsorption of fluorinating gases on bare CoSi₂(111), ending in a Si–Co–Si trilayer", "what_changes": "the gas", "about": "These values are gathered from the members' own records, and the series may have further members that aren't given here. A pair of members is compared in the methods that have both. The methods disagree on it if two put it in opposite orders, each by more than any stated margin, and it's otherwise too close to tell if one is within that margin. Signs are counted likewise. A percentage is null where the mean size is within the margin. Agreement between methods doesn't show that they're right.", "quantities": [{"quantity": "F 1s binding energy from the Fermi level, in eV", "methods_and_checks": ["Plane-wave PAW DFT in VASP 6.6.1, as the difference of total energies with and without a core hole, corrected on a surface for the hole's periodic images. Each functional takes the same structure, which r²SCAN+rVV10 in our DFT code relaxed, mostly from a learned potential's proposal. Each element's binding energies are tied to one measured line, so the functionals' agreement on their size shows little, and it's their changes between members that test them. The runs have a frozen core, and on our test molecules r²SCAN's 2p shifts of Al, Si, P and S were on average 6 to 7% larger than all-electron PySCF's, by up to 0.6 eV, and some metals' were off by as large a share or more. A small shift whose initial- and final-state parts nearly cancel can be off by a larger one. A member with unlike atoms of an element gives the sort that its note names. Unless the quantity names an element, that atom can be of another element from one member to the next, as the one that binds comes first. Outside metals each face has its own zero, its vacuum level, so a change of binding energy between faces includes that of their potentials, and spectra wouldn't show it as it stands. Members can differ in their site and coverage, and their own records have the known errors."], "members": [{"member": "F2", "note": "1s of F, bonded to Si of the surface; its sort is unchecked against measurements", "r²SCAN": 684.79, "RPBE": 684.76, "PBEsol": 684.85}, {"member": "NF3", "note": "1s of F, bonded to Si of the surface; its sort is unchecked against measurements", "r²SCAN": 684.82, "RPBE": 684.8, "PBEsol": 684.85}, {"member": "SF4", "note": "1s of F, bonded to Si of the surface; its sort is unchecked against measurements", "r²SCAN": 684.81, "RPBE": 684.81, "PBEsol": 684.86}, {"member": "SF6", "note": "1s of F, bonded to Si of the surface; its sort is unchecked against measurements", "r²SCAN": 684.74, "RPBE": 684.7, "PBEsol": 684.79}, {"member": "ClF3", "note": "1s of F, bonded to Si of the surface; its sort is unchecked against measurements", "r²SCAN": 685.0, "RPBE": 685.0, "PBEsol": 685.07}, {"member": "XeF2", "note": "1s of F, bonded to Si of the surface; its sort is unchecked against measurements", "r²SCAN": 684.61, "RPBE": 684.61, "PBEsol": 684.66}], "agreement": {"margin": 0.1, "all methods": {"on_each_member's_sign": {"agree": 6, "disagree": 0}, "on_each_pair's_order": {"agree": 8, "disagree": 0, "too_close_to_tell": 7}}, "RPBE against r²SCAN": {"on_each_member's_sign": {"agree": 6, "disagree": 0}, "on_each_pair's_order": {"agree": 8, "disagree": 0, "too_close_to_tell": 7}, "mean_difference": -0.015, "mean_absolute_difference_as_percent_of_the_mean_size": 0.0, "mean_absolute_difference_in_changes_between_members_as_percent_of_their_mean_size": 14.0}, "PBEsol against r²SCAN": {"on_each_member's_sign": {"agree": 6, "disagree": 0}, "on_each_pair's_order": {"agree": 9, "disagree": 0, "too_close_to_tell": 6}, "mean_difference": 0.0517, "mean_absolute_difference_as_percent_of_the_mean_size": 0.0, "mean_absolute_difference_in_changes_between_members_as_percent_of_their_mean_size": 10.4}}}, {"quantity": "shift of the named atom's line from the free molecule's, in eV", "methods_and_checks": ["Plane-wave PAW DFT in VASP 6.6.1, as the difference of total energies with and without a core hole, corrected on a surface for the hole's periodic images. Each functional takes the same structure, which r²SCAN+rVV10 in our DFT code relaxed, mostly from a learned potential's proposal. Each element's binding energies are tied to one measured line, so the functionals' agreement on their size shows little, and it's their changes between members that test them. The runs have a frozen core, and on our test molecules r²SCAN's 2p shifts of Al, Si, P and S were on average 6 to 7% larger than all-electron PySCF's, by up to 0.6 eV, and some metals' were off by as large a share or more. A small shift whose initial- and final-state parts nearly cancel can be off by a larger one. A member with unlike atoms of an element gives the sort that its note names. Unless the quantity names an element, that atom can be of another element from one member to the next, as the one that binds comes first. Outside metals each face has its own zero, its vacuum level, so a change of binding energy between faces includes that of their potentials, and spectra wouldn't show it as it stands. Members can differ in their site and coverage, and their own records have the known errors."], "members": [{"member": "F2", "note": "1s of F, bonded to Si of the surface; counted from free F2's F bonded to F; its sort is unchecked against measurements", "r²SCAN": -6.67, "RPBE": -6.85, "PBEsol": -6.8}, {"member": "NF3", "note": "1s of F, bonded to Si of the surface; counted from free NF3's F bonded to N; its sort is unchecked against measurements", "r²SCAN": -4.69, "RPBE": -4.73, "PBEsol": -4.72}, {"member": "SF4", "note": "2p3/2 of S in FS, bonded to F, and to Si and Co of the surface; counted from free SF4's S bonded to 4 F; its sort is unchecked against measurements", "r²SCAN": -8.97, "RPBE": -8.82, "PBEsol": -8.68}, {"member": "SF6", "note": "2p3/2 of S in F3S, bonded to 3 F, and to Co of the surface; counted from free SF6's S bonded to 6 F; its sort is unchecked against measurements", "r²SCAN": -7.28, "RPBE": -7.18, "PBEsol": -7.06}, {"member": "ClF3", "note": "2p3/2 of Cl, bonded to Si of the surface; counted from free ClF3's Cl bonded to 3 F; its sort is unchecked against measurements", "r²SCAN": -8.91, "RPBE": -8.79, "PBEsol": -8.72}, {"member": "XeF2", "note": "1s of F, bonded to Si of the surface; counted from free XeF2's F bonded to Xe; its sort is unchecked against measurements", "r²SCAN": -1.44, "RPBE": -1.61, "PBEsol": -1.6}], "agreement": {"margin": 0.1, "all methods": {"on_each_member's_sign": {"agree": 6, "disagree": 0}, "on_each_pair's_order": {"agree": 14, "disagree": 0, "too_close_to_tell": 1}}, "RPBE against r²SCAN": {"on_each_member's_sign": {"agree": 6, "disagree": 0}, "on_each_pair's_order": {"agree": 14, "disagree": 0, "too_close_to_tell": 1}, "mean_difference": -0.00333, "mean_absolute_difference_as_percent_of_the_mean_size": 2.0, "mean_absolute_difference_in_changes_between_members_as_percent_of_their_mean_size": 5.2}, "PBEsol against r²SCAN": {"on_each_member's_sign": {"agree": 6, "disagree": 0}, "on_each_pair's_order": {"agree": 14, "disagree": 0, "too_close_to_tell": 1}, "mean_difference": 0.0633, "mean_absolute_difference_as_percent_of_the_mean_size": 2.7, "mean_absolute_difference_in_changes_between_members_as_percent_of_their_mean_size": 6.9}}}, {"quantity": "shift from the substrate's own line, of a surface atom that the species has changed, in eV", "methods_and_checks": ["Plane-wave PAW DFT in VASP 6.6.1, as the difference of total energies with and without a core hole, corrected on a surface for the hole's periodic images. Each functional takes the same structure, which r²SCAN+rVV10 in our DFT code relaxed, mostly from a learned potential's proposal. Each element's binding energies are tied to one measured line, so the functionals' agreement on their size shows little, and it's their changes between members that test them. The runs have a frozen core, and on our test molecules r²SCAN's 2p shifts of Al, Si, P and S were on average 6 to 7% larger than all-electron PySCF's, by up to 0.6 eV, and some metals' were off by as large a share or more. A small shift whose initial- and final-state parts nearly cancel can be off by a larger one. A member with unlike atoms of an element gives the sort that its note names. Unless the quantity names an element, that atom can be of another element from one member to the next, as the one that binds comes first. Outside metals each face has its own zero, its vacuum level, so a change of binding energy between faces includes that of their potentials, and spectra wouldn't show it as it stands. Members can differ in their site and coverage, and their own records have the known errors."], "members": [{"member": "F2", "note": "2p3/2 of surface Si bonded to 2 Co and 3 Si, and to F of the species; its sort is unchecked against measurements", "r²SCAN": 0.43, "RPBE": 0.38, "PBEsol": 0.38}, {"member": "NF3", "note": "2p3/2 of surface Si bonded to Co, and to F and N of the species; its sort is unchecked against measurements", "r²SCAN": 0.99, "RPBE": 0.9, "PBEsol": 0.87}, {"member": "SF4", "note": "2p3/2 of surface Co bonded to 7 Si, and to S of the species; its sort is unchecked against measurements", "r²SCAN": 0.15, "RPBE": 0.12, "PBEsol": 0.13}, {"member": "SF6", "note": "2p3/2 of surface Co bonded to 6 Si, and to S of the species; its sort is unchecked against measurements", "r²SCAN": 0.87, "RPBE": 0.79, "PBEsol": 0.78}, {"member": "ClF3", "note": "2p3/2 of surface Si bonded to 3 Co and 3 Si, and to F of the species; its sort is unchecked against measurements", "r²SCAN": 0.84, "RPBE": 0.78, "PBEsol": 0.77}, {"member": "XeF2", "note": "2p3/2 of surface Si bonded to 3 Co and 3 Si, and to F of the species; its sort is unchecked against measurements", "r²SCAN": 0.39, "RPBE": 0.34, "PBEsol": 0.33}], "agreement": {"margin": 0.1, "all methods": {"on_each_member's_sign": {"agree": 6, "disagree": 0}, "on_each_pair's_order": {"agree": 11, "disagree": 0, "too_close_to_tell": 4}}, "RPBE against r²SCAN": {"on_each_member's_sign": {"agree": 6, "disagree": 0}, "on_each_pair's_order": {"agree": 13, "disagree": 0, "too_close_to_tell": 2}, "mean_difference": -0.06, "mean_absolute_difference_as_percent_of_the_mean_size": 9.8, "mean_absolute_difference_in_changes_between_members_as_percent_of_their_mean_size": 6.6}, "PBEsol against r²SCAN": {"on_each_member's_sign": {"agree": 6, "disagree": 0}, "on_each_pair's_order": {"agree": 11, "disagree": 0, "too_close_to_tell": 4}, "mean_difference": -0.0683, "mean_absolute_difference_as_percent_of_the_mean_size": 11.2, "mean_absolute_difference_in_changes_between_members_as_percent_of_their_mean_size": 10.4}}}, {"quantity": "S 2p3/2 binding energy from the Fermi level, in eV", "methods_and_checks": ["Plane-wave PAW DFT in VASP 6.6.1, as the difference of total energies with and without a core hole, corrected on a surface for the hole's periodic images. Each functional takes the same structure, which r²SCAN+rVV10 in our DFT code relaxed, mostly from a learned potential's proposal. Each element's binding energies are tied to one measured line, so the functionals' agreement on their size shows little, and it's their changes between members that test them. The runs have a frozen core, and on our test molecules r²SCAN's 2p shifts of Al, Si, P and S were on average 6 to 7% larger than all-electron PySCF's, by up to 0.6 eV, and some metals' were off by as large a share or more. A small shift whose initial- and final-state parts nearly cancel can be off by a larger one. A member with unlike atoms of an element gives the sort that its note names. Unless the quantity names an element, that atom can be of another element from one member to the next, as the one that binds comes first. Outside metals each face has its own zero, its vacuum level, so a change of binding energy between faces includes that of their potentials, and spectra wouldn't show it as it stands. Members can differ in their site and coverage, and their own records have the known errors."], "members": [{"member": "SF4", "note": "2p3/2 of S in FS, bonded to F, and to Si and Co of the surface; its sort is unchecked against measurements", "r²SCAN": 163.14, "RPBE": 163.12, "PBEsol": 163.17}, {"member": "SF6", "note": "2p3/2 of S in F3S, bonded to 3 F, and to Co of the surface; its sort is unchecked against measurements", "r²SCAN": 167.51, "RPBE": 167.32, "PBEsol": 167.32}], "agreement": {"margin": 0.1, "all methods": {"on_each_member's_sign": {"agree": 2, "disagree": 0}, "on_each_pair's_order": {"agree": 1, "disagree": 0}}, "RPBE against r²SCAN": {"on_each_member's_sign": {"agree": 2, "disagree": 0}, "on_each_pair's_order": {"agree": 1, "disagree": 0}, "mean_difference": -0.105, "mean_absolute_difference_as_percent_of_the_mean_size": 0.1, "mean_absolute_difference_in_changes_between_members_as_percent_of_their_mean_size": 3.9}, "PBEsol against r²SCAN": {"on_each_member's_sign": {"agree": 2, "disagree": 0}, "on_each_pair's_order": {"agree": 1, "disagree": 0}, "mean_difference": -0.08, "mean_absolute_difference_as_percent_of_the_mean_size": 0.1, "mean_absolute_difference_in_changes_between_members_as_percent_of_their_mean_size": 5.0}}}]}